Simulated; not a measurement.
{"property": "adsorption energy", "adsorbate": "C4F8", "adsorbate_name": "octafluorocyclobutane", "adsorbate_formula": "C4F8", "surface": "bare Cu(111)", "series": ["Adsorption of the fluorocarbons on bare Cu(111), changing the carbon frame", "Adsorption of C4F8 on the close-packed faces of bare metals, changing the metal", "Adsorption of C4F8 on the metals, nitrides and oxides that meet in selective deposition, changing the surface"], "definition": "The energy of the slab with one adsorbate, less those of the relaxed clean slab and the free adsorbate, so that a negative one means binding. It has no zero-point, thermal or spin–orbit term.", "method": "Plane-wave PAW DFT, with a dipole correction and Gaussian smearing of 0.2 eV, extrapolated to none. r²SCAN+rVV10 relaxed the slabs at a cutoff of 570 eV with a shifted 2×2 mesh, and their energies are single points with a shifted 4×4 mesh. rev-vdW-DF2 and vdW-DF2 each relaxed the lowest structure and its references again, with no search of its own (so a looser form may be lower in it) and with the slab scaled to its own lattice, at 510 eV (570 for vdW-DF2). The free adsorbate is in a box, at Γ with 0.01 eV of smearing, relaxed from a conformer that the learned potential OrbMol chose. The DFT code's cutoffs are the middle of a smooth edge, and its single points have its search for lower electronic states. The slab's runs have no spin.", "slab": "The slab was cut from the bulk crystal, with 4 atomic layers. The lowest 2 are held at the bulk's places. Its cell has 64 Cu, and one adsorbate on one side, which is 1.14 per nm².", "search": "The learned potential PET-MAD with D3 and another learned potential proposed poses from 240 starts and 48 further moves. DFT took a few steps in 10 trials, and went on to relax 4. The search was for the whole molecule, and didn't look for its reactions, whose products may lie much lower. Starts were put in contact, so a barrier may lie between the gas and a structure here.", "known_errors": "Against 16 measured energies of NH₃ and small organic molecules on Cu, Ag, Au and Pt, r²SCAN+rVV10 failed our check. It missed them by 0.22 eV on average (31% of their mean), always binding too strongly, and changes between like cases by 0.22 eV (42%). The other methods' errors in the energies were 11% in rev-vdW-DF2, 34% in vdW-DF2 and 55% in RPBE (4 cases). None of those adsorbates had F. Against the RPA on its own structures, on Cu, Ru, Mo and TiN, r²SCAN+rVV10 bound molecules more strongly by 0.42 eV on average (44%, in 38 cases), and atoms and radicals by 0.45 eV (12%, in 17). rev-vdW-DF2 did so by 21% and 13%. In 70 random cases, two searches that were at least as thorough as this one differed by over 0.05 eV in five (by up to 1.2 eV, or about 50%), and in a sixth only one of them found a minimum with the molecule whole. So a lower structure is missed in a few per cent or more. In 25 cases, 1.3 to 2 times the area moved the energy by 0.02 eV on average (1%), and 0.19 at most. On ten metallic faces two more held layers moved CO's and O's energies by 0.06 eV on average (2%), and by 0.13 at most.", "adsorption_energy_eV": {"r²SCAN+rVV10": -0.39, "rev-vdW-DF2": -0.26, "vdW-DF2": -0.3}, "agreement": "The 3 functionals agree on the sign. They span 0.13 eV, or 33% of r²SCAN+rVV10's value.", "in_r²SCAN+rVV10": {"geometry": {"about": "A bond here is a distance within 0.4 Å of the sum of two covalent radii, or 0.3 Å with H.", "binding": "No atom of it is within bonding distance of the surface, and it has no ordinary hydrogen bond.", "pair_that_comes_nearest_to_a_bond_ang": {"adsorbate F to surface Cu": 3.02}, "height_of_its_lowest_F_over_the_outermost_Cu_ang": 2.97, "largest_move_in_the_slab_but_for_H_ang": {"Cu": 0.01}, "shortest_distance_to_its_periodic_images_ang": 6.17}, "parts_of_the_energy_eV": {"straining_the_slab": 0.0, "straining_the_adsorbate": 0.01, "between_its_periodic_images_without_the_slab": -0.01, "joining_the_two_in_those_shapes": -0.39}, "rVV10's_term_within_the_whole_eV": -0.32, "bader_charges_e": {"net_on_the_adsorbate's_atoms": -0.09}, "dipole_of_the_free_adsorbate_debye": 0.0, "work_function_clean_and_covered_eV": [4.93, 4.71], "d_band_centre_of_the_clean_site_from_the_fermi_level_eV": {"Cu": -2.6}, "structure": {"about": "In Å, from the slab's nearest atom, with z along the outward normal.", "cell_ang": [[10.07, 0.0, 0.0], [-5.035, 8.721, 0.0], [0.0, 0.0, 27.0]], "adsorbate": ["F 2.35 0.17 3.14", "C 1.62 0.59 4.18", "F 2.21 0.25 5.33", "C 0.10 0.17 4.13", "F -0.24 -0.42 2.98", "F -0.31 -0.55 5.16", "C -0.31 1.69 4.19", "F -0.90 2.03 5.34", "F -1.05 2.11 3.15", "C 1.21 2.10 4.12", "F 1.54 2.70 2.97", "F 1.62 2.83 5.16"], "nearest_atoms_of_the_slab": ["Cu 0.00 0.00 0.00", "Cu 1.26 2.18 0.00", "Cu 2.52 0.00 0.01", "Cu -1.26 2.18 0.01", "Cu 2.52 4.36 0.00", "Cu -1.26 -2.18 0.01", "Cu 0.00 4.36 0.01", "Cu 3.78 2.18 0.01", "Cu 1.26 -2.18 0.01", "Cu -2.52 0.00 0.01"]}}, "as_the_other_functionals_relaxed_it": {"rev-vdW-DF2": {"lattice_longer_by_percent": 1.3, "distance_from_its_F_to_Cu_ang": 3.19}, "vdW-DF2": {"lattice_longer_by_percent": 5.4, "distance_from_its_F_to_Cu_ang": 3.29}}, "orbital_levels_from_the_vacuum_eV": {"about": "An empty level within 1.2 eV of the vacuum is left out.", "r²SCAN+rVV10": {"free_adsorbate": {"highest_filled": -8.22, "lowest_empty": -1.9}}}, "runs_below": "They are those on the slab with its adsorbate, and any that ran out of memory. The references' had like inputs, and are left out with their warnings. The first steps were stopped after six on purpose, which the DFT code can call a failure.", "run_times": ["relaxations with a learned potential, and not DFT (76 atoms): 8 s on one shared H100.", "search for poses with the learned potential PET-MAD-S 1.6.0 and D3 (76 atoms): 1,197 s on 16 vCPUs (AMD EPYC).", "r²SCAN+rVV10 first steps from several poses in the DFT code, 3 runs (76 atoms): 479 to 924 s each on 8 vCPUs (AMD EPYC).", "r²SCAN+rVV10 relaxation, 4 runs (76 atoms): 80 to 607 s each on 8 vCPUs (AMD EPYC).", "r²SCAN+rVV10 single point, 3 runs (76 atoms): 267 to 417 s each on 16 vCPUs (AMD EPYC).", "rev-vdW-DF2 relaxation (76 atoms): 145 s on 8 vCPUs (AMD EPYC).", "rev-vdW-DF2 single point (76 atoms): 83 s on 16 vCPUs (AMD EPYC).", "vdW-DF2 relaxation (76 atoms): 418 s on 8 vCPUs (AMD EPYC).", "vdW-DF2 single point (76 atoms): 116 s on 16 vCPUs (AMD EPYC)."]}